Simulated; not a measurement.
{"formula": "Ba2ScTiS6", "space_group": "R-3m", "property": "optical response and colour of a metal", "method": {"name": "r²SCAN", "program": "dft", "known_error": "In our tests on 21 metals, its reflectance near 633 nm missed the measured one by 4 percentage points in the median, but by 19 to 28 in copper, TiN and AuAl₂, and in an earlier test by 38 in VN."}, "notes": ["The spectrum is that of independent particles, without local fields or spin–orbit coupling. The free electrons' damping isn't calculated, but taken as 0.1 eV. The transitions between bands are smeared by 0.1 eV, and their lifetimes, which would smooth peaks and dips, are left out.", "A reflectance is a flat surface's at normal incidence, and the colour is that of its mirror reflection in daylight. They and ε are means over polarisations. The film is free-standing and has that mean ε, and the sunlight is AM1.5G. The sphere is far smaller than the wavelength, and a value for a range is a mean over photon energy. The dip is the lowest clear local minimum from 390 to 750 nm, and its place is only rough.", "The lowest plasmon is taken as the first energy at which ε₁ rises through zero with an ε₂ under 2, or under 5 if that zero is sharp. The strongest peak of energy loss can lie far higher."], "structure": {"cell": {"a": 6.873, "c": 35.15}, "sites": [["Ba", "6c", 0, 0, 0.124], ["Ba", "6c", 0, 0, 0.2895], ["Sc", "3a", 0, 0, 0], ["Sc", "3b", 0, 0, 0.5], ["Ti", "6c", 0, 0, 0.4131], ["S", "18h", 0.1641, 0.8359, 0.6248], ["S", "18h", 0.1661, 0.8339, 0.4551]], "relaxed_in": "r²SCAN", "starting_structure": "a calculated one from the Alexandria database"}, "values": {"unscreened_plasma_energy_of_free_electrons_eV": 1.87, "least_unscreened_plasma_energy_over_polarisations_eV": 1.45, "polarisation_of_plasmon_and_onset": "across c", "lowest_plasmon_eV": 0.94, "interband_onset_eV": null, "width_of_clear_window_above_plasmon_eV": 0.0, "reflectance_percent": {"450 nm": 22, "550 nm": 24, "633 nm": 30, "650 nm": 30}, "permittivity_at_633_nm": {"ε1": 4.9, "ε2": 7.3}, "dip_in_reflectance": {"wavelength_nm": 480, "reflectance_percent": 22}, "interband_ε2": {"0.5 eV": 9.4, "0.75 eV": 2.6, "1 eV": 1.1, "1.25 eV": 1.8, "1.5 eV": 5.1, "2 eV": 7.0, "3 eV": 4.5, "5 eV": 3.8}, "colour_CIELAB": {"L*": 57, "a*": 5, "b*": 5, "C*": 7}, "sunlight_absorbed_by_an_opaque_piece_percent": 71, "daylight_through_a_10_nm_film_percent": 59, "width_of_hyperbolic_range_eV": 0.0, "absorption_of_a_small_sphere_in_water_um2_per_um3": {"400 to 700 nm": 14, "700 to 1350 nm": 4.9}, "mean_interband_ε2_from_800_to_2500_nm": 3.0}, "ground_state": {"method": "r²SCAN", "program": "dft", "energy_above_hull_meV_per_atom": 104, "magnetic_order": "none"}, "notes_on_the_results": {"notes": ["The free electrons' plasma energy is 1.87 eV (2.0 across c and 1.4 along c). The plasmon is given for light polarised across c, where the crystal conducts best. With the transitions between bands, the lowest plasmon lies at 0.94 eV, where that polarisation's ε₁ rises through zero and ε₂, with the free electrons' part, is 1.9. By axis, the lowest plasmons are: 0.94 eV across c and 0.81 eV along c.", "Up to 8 eV, the mean ε₂ of the transitions between bands has local peaks of 7.2 at 1.9 eV, 6.3 at 3.9 eV and 7.1 at 6.1 eV. For light polarised across c, the ε₂ of the transitions between bands is already over 1 at 0.3 eV, the lowest energy that is looked at, so no onset is given. It is over 1 at the plasmon, so no clear window, in which it would stay under 1, opens there.", "At 633 nm, depending on the polarisation, it reflects 30% across c and 32% along c, a contrast of 2 points.", "Between 0.5 and 5 eV, a small sphere of it in water absorbs with its most prominent peak at 0.84 eV, where its cross-section for each volume is 22 μm² per μm³ and ε is −2.8 + 2.8i for the polarisation that absorbs most. By 5 eV that cross-section has risen further, to 29. The sphere's plasmon needs ε₁ near −3.5 and a small ε₂.", "From 0.81 eV to 0.94 eV, ε₁ is negative for one polarisation and positive for another. But to count as hyperbolic it has to be larger in size than ε₂ in both, and no such range is 0.05 eV wide. Within that stretch it comes nearest at 0.86 eV, where ε is −2.2 + 2.6i across c and 1.3 + 1.5i along c."]}, "run_times": {"this_property": ["r²SCAN single point with independent-particle optics (20 atoms, 196 k-points, 253 bands, k·p interpolation between the k-points): 1.8 min on 16 vCPUs (Intel Xeon)."]}}